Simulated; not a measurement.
{"material": "amorphous SiO₂/largely crystalline HfO₂ with an oxide layer of 75% Sn and 25% Li", "family": "dipole layers between amorphous silica and largely crystalline hafnia", "design": {"dopant": "Sn", "codopant": "Li", "share": 25}, "added_cations_1e14_per_cm2": {"Li": 1.81, "Sn": 5.44}, "method": "Learned potentials made this structure. NEP89 quenched the two films, and PET-MAD relaxed them, and then, with every mass set to 25 u, melted the middle of the stack at 5000 K, held it at 3200 K for 4.5 ps, cooled it to 1400 K in 9 ps and then to 100 K, and relaxed it. r²SCAN at 500 eV (PAW, Γ point, dipole correction) then relaxed it for up to 12 steps, towards 0.12 eV/Å. Atoms tagged 0 stayed where the potentials put them, and those tagged 2 moved as one body. The undoped stacks' and crystalline oxides' values were calculated beforehand in the DFT code, with the same PAW files. A threshold shift is the vacuum step of a blank, which is the same stack with a layer of HfO₂, less this stack's.", "check_against_measurements": "This method missed its check: for six elements, differences between mean shifts were 0.32 V off, where 0.25 was allowed and predicting no change gives 0.44. That supports a large change's direction, and not its size. The other quantities are unchecked. No measured shift was compared for Li. No measured shift was compared for Sn.", "limits": "There is no silicon channel, gate metal or fixed charge, and the layer was put at the interface by hand. The potentials have no explicit long-range electrostatics. PET-MAD's energies favour large dipoles more than r²SCAN's do, so it probably exaggerates differences between layers. The slab's free faces can set its gap. The melt's height is fixed by an assumed volume for each oxide, which the added thickness mostly repeats.", "note": "This is one small glass. Its step scatters from glass to glass by 0.6 to 1.2 V, depending on the layer, so only the mean of many is a prediction. A state's shares are as the DFT code divides it among the atoms, and another division would give other shares.", "zero_of_the_shifts": "The blank only adds HfO₂ to HfO₂, which should shift nothing, yet its vacuum step lies 0.26 ± 0.05 V from that of the stack with no layer, for an unknown cause. So the zero of these shifts is unsure by about that much, and those from the blank were mostly more negative than the measured ones.", "threshold_shift_of_all_cells_V": {"mean": -0.307, "standard_error": 0.076, "cells": 122, "mean_from_the_stack_with_no_layer": -0.059}, "r2SCAN": {"vacuum_step_hafnia_less_silica_eV": 0.129, "slab_gap_eV": 2.301, "highest_filled_state_shares": {"O": 0.95, "Si": 0.0, "Hf": 0.05, "Sn": 0.0, "Li": 0.0}, "lowest_empty_state_shares": {"O": 0.57, "Si": 0.03, "Hf": 0.04, "Sn": 0.36, "Li": 0.0}, "threshold_shift_V": -1.747, "largest_force_left_eV_per_angstrom": 0.112, "dopants": {"Li": {"effective_coordination_number": 2.45, "oxygen_bond_angstrom": 1.997, "share_of_its_oxygens_on_Si": 1.0, "share_of_its_oxygens_on_Hf": 0.0}, "Sn": {"effective_coordination_number": 5.37, "oxygen_bond_angstrom": 2.057, "share_of_its_oxygens_on_Si": 0.5, "share_of_its_oxygens_on_Hf": 0.54}}, "Si_O_Si_bridges": 40, "oxygens_on_one_Si": 16, "O_O_bonds": 0}, "structure_from_the_learned_potentials": {"cell_angstrom": [10.5, 10.5, 29.0], "elements": "O O O O O O Si Si O Si Si O Si Si O O O Si O O O O O Si O Si O O O O O O Si O O Si Si Si O Si O O O O Si O O O Si O O Si Si Si O Si O O O Si O Si O O O Si O O O Si O O O Hf O Hf O O Hf O O O O O Hf Hf O O O O O O Hf O Hf O O O O Hf O O O O O O Hf Hf Hf Hf O O Hf O O O Hf Hf O O O Hf O O O Hf Hf Hf O Hf O O O Hf Hf O O Hf O O O O O Hf O O O Sn O Sn Sn Sn O O O Li O Li O O O Sn O O Sn", "tags": "010010110101110000001111100001100101110110010101000011100010001111111111211221122212122212112112111122211112121122222122212122222121121112112111111111111111111111111", "positions_angstrom": [[6.141, 8.973, 7.434], [7.719, 6.189, 12.157], [9.391, 1.949, 9.194], [10.166, 5.298, 6.388], [1.083, 8.074, 10.154], [6.963, 2.756, 8.546], [8.368, 3.235, 9.361], [7.377, 4.776, 14.848], [1.742, 6.793, 5.616], [4.529, 8.574, 10.53], [8.683, 5.002, 6.994], [9.067, 0.488, 11.273], [7.234, 4.652, 11.894], [5.448, 10.473, 12.471], [5.403, 3.307, 6.588], [3.148, 7.397, 7.792], [1.824, 9.548, 8.117], [3.17, 6.574, 6.388], [3.683, 3.306, 8.566], [4.172, 9.455, 9.183], [5.663, 9.373, 11.315], [7.012, 4.052, 13.392], [9.376, 7.463, 14.198], [2.573, 3.872, 9.739], [5.182, 7.16, 10.215], [0.199, 6.823, 6.138], [8.494, 9.266, 6.71], [4.538, 7.1, 5.66], [6.724, 8.22, 5.138], [2.76, 2.484, 10.597], [1.776, 4.696, 13.541], [7.877, 6.436, 6.772], [0.592, 8.653, 8.704], [1.133, 4.372, 9.489], [10.077, 9.801, 9.187], [9.057, 0.426, 9.662], [1.726, 8.983, 11.434], [8.392, 10.237, 12.53], [7.638, 0.006, 8.948], [8.934, 7.185, 12.608], [4.848, 9.919, 13.83], [3.407, 5.007, 6.64], [8.854, 4.558, 8.567], [3.785, 8.576, 16.347], [5.357, 8.448, 6.077], [5.862, 4.725, 11.047], [4.016, 9.436, 6.419], [4.439, 1.087, 11.791], [8.147, 7.855, 5.928], [7.968, 3.675, 6.308], [6.979, 1.038, 6.601], [7.304, 10.127, 7.422], [2.804, 1.41, 11.795], [4.951, 5.596, 10.045], [6.962, 0.487, 12.711], [4.506, 4.257, 7.555], [0.11, 7.644, 7.54], [5.345, 5.358, 8.468], [8.431, 8.654, 12.116], [3.329, 9.028, 7.867], [9.567, 7.525, 5.16], [6.842, 2.643, 6.936], [8.147, 3.672, 10.922], [2.363, 2.129, 13.142], [1.963, 0.11, 11.304], [2.542, 3.404, 14.165], [3.446, 5.124, 10.371], [6.421, 6.07, 15.085], [0.76, 8.746, 12.657], [1.868, 6.62, 16.449], [3.235, 8.378, 11.482], [4.164, 3.602, 14.434], [10.396, 3.499, 23.86], [10.359, 9.223, 18.396], [0.033, 7.765, 19.825], [10.394, 10.189, 22.334], [5.145, 9.071, 22.047], [6.938, 5.097, 20.144], [5.177, 6.509, 19.776], [5.144, 6.349, 21.848], [5.145, 3.82, 22.038], [6.893, 3.5, 23.857], [3.506, 5.106, 20.062], [8.644, 9.074, 22.041], [3.341, 9.114, 18.51], [6.894, 4.938, 22.328], [10.397, 6.305, 23.799], [10.392, 1.056, 23.811], [6.716, 2.41, 19.562], [1.644, 9.07, 22.042], [10.32, 5.288, 20.3], [3.229, 7.593, 19.845], [1.644, 7.597, 23.431], [3.635, 10.212, 20.16], [5.025, 1.191, 19.729], [8.646, 3.824, 22.045], [5.756, 5.601, 17.962], [1.797, 3.042, 15.548], [0.675, 5.453, 16.215], [5.011, 10.021, 15.797], [5.152, 1.098, 21.85], [8.645, 6.352, 21.845], [3.392, 8.745, 23.862], [6.874, 10.4, 20.15], [9.882, 9.553, 16.325], [3.806, 1.174, 16.025], [3.112, 3.642, 18.635], [1.645, 2.35, 23.436], [8.752, 6.547, 19.697], [5.144, 7.598, 23.434], [1.576, 10.493, 14.838], [6.479, 8.69, 16.392], [10.397, 4.936, 22.328], [3.395, 6.303, 23.803], [1.649, 6.347, 21.845], [10.393, 8.747, 23.858], [3.394, 10.184, 22.333], [6.875, 9.056, 18.503], [6.894, 6.306, 23.802], [6.895, 8.748, 23.86], [8.646, 1.104, 21.85], [10.454, 3.806, 17.438], [1.646, 3.817, 22.041], [10.064, 10.471, 19.937], [3.396, 3.497, 23.858], [3.396, 4.935, 22.328], [8.644, 7.602, 23.43], [5.146, 2.352, 23.432], [3.397, 1.055, 23.803], [8.489, 1.265, 19.716], [1.641, 1.097, 21.853], [8.644, 8.085, 18.262], [6.917, 7.629, 20.0], [6.895, 10.19, 22.335], [7.108, 4.051, 18.395], [9.032, 2.862, 18.622], [8.231, 0.187, 17.95], [8.645, 2.351, 23.437], [5.093, 10.444, 18.045], [10.028, 1.975, 16.27], [6.899, 1.057, 23.81], [1.503, 2.485, 17.978], [8.765, 5.237, 18.065], [1.54, 6.401, 19.754], [1.448, 7.389, 15.026], [1.454, 4.869, 18.439], [1.684, 10.183, 17.84], [8.594, 0.623, 15.972], [6.948, 3.725, 16.088], [0.288, 9.058, 14.566], [1.651, 1.193, 16.376], [5.21, 6.922, 16.466], [5.101, 7.945, 18.356], [6.596, 1.044, 15.675], [3.362, 5.955, 16.513], [0.654, 5.772, 10.593], [4.894, 3.086, 17.76], [4.545, 1.96, 9.814], [1.547, 7.551, 17.774], [3.525, 2.404, 19.997], [9.125, 10.434, 13.992], [0.207, 5.738, 14.219], [8.998, 4.825, 14.884], [10.228, 6.225, 12.241], [5.196, 2.653, 15.833]]}, "structure_after_r2SCAN": {"cell_angstrom": [10.5, 10.5, 29.0], "elements": "O O O O O O Si Si O Si Si O Si Si O O O Si O O O O O Si O Si O O O O O O Si O O Si Si Si O Si O O O O Si O O O Si O O Si Si Si O Si O O O Si O Si O O O Si O O O Si O O O Hf O Hf O O Hf O O O O O Hf Hf O O O O O O Hf O Hf O O O O Hf O O O O O O Hf Hf Hf Hf O O Hf O O O Hf Hf O O O Hf O O O Hf Hf Hf O Hf O O O Hf Hf O O Hf O O O O O Hf O O O Sn O Sn Sn Sn O O O Li O Li O O O Sn O O Sn", "tags": "010010110101110000001111100001100101110110010101000011100010001111111111211221122212122212112112111122211112121122222122212122222121121112112111111111111111111111111", "positions_angstrom": [[6.141, 8.973, 7.434], [7.638, 6.044, 12.158], [9.391, 1.949, 9.194], [10.166, 5.298, 6.388], [1.103, 8.031, 10.115], [6.963, 2.756, 8.546], [8.375, 3.222, 9.342], [7.304, 4.432, 14.742], [1.742, 6.793, 5.616], [4.553, 8.542, 10.498], [8.683, 5.002, 6.994], [9.038, 0.401, 11.279], [7.157, 4.522, 11.856], [5.474, 10.308, 12.512], [5.403, 3.307, 6.588], [3.148, 7.397, 7.792], [1.824, 9.548, 8.117], [3.17, 6.574, 6.388], [3.683, 3.306, 8.566], [4.172, 9.455, 9.183], [5.704, 9.35, 11.24], [6.897, 3.789, 13.267], [9.34, 7.246, 14.155], [2.592, 3.787, 9.774], [5.208, 7.117, 10.22], [0.199, 6.823, 6.138], [8.494, 9.266, 6.71], [4.538, 7.1, 5.66], [6.724, 8.22, 5.138], [2.936, 2.467, 10.7], [1.708, 4.408, 13.61], [7.877, 6.436, 6.772], [0.592, 8.653, 8.704], [1.111, 4.162, 9.561], [10.077, 9.801, 9.187], [9.056, 0.419, 9.67], [1.756, 8.902, 11.404], [8.407, 10.068, 12.517], [7.638, 0.006, 8.948], [8.892, 7.008, 12.575], [4.893, 9.587, 13.793], [3.407, 5.007, 6.64], [8.854, 4.558, 8.567], [3.794, 8.129, 16.247], [5.357, 8.448, 6.077], [5.79, 4.597, 10.984], [4.016, 9.436, 6.419], [4.458, 0.979, 11.948], [8.147, 7.855, 5.928], [7.968, 3.675, 6.308], [6.979, 1.038, 6.601], [7.304, 10.127, 7.422], [2.829, 1.298, 11.82], [4.915, 5.569, 10.035], [6.986, 0.318, 12.769], [4.506, 4.257, 7.555], [0.11, 7.644, 7.54], [5.345, 5.358, 8.468], [8.449, 8.492, 12.053], [3.329, 9.028, 7.867], [9.567, 7.525, 5.16], [6.842, 2.643, 6.936], [8.119, 3.605, 10.893], [2.233, 1.893, 13.164], [1.99, 0.028, 11.24], [2.492, 3.125, 14.224], [3.391, 5.134, 10.327], [6.347, 5.716, 14.985], [0.79, 8.587, 12.605], [1.82, 6.19, 16.36], [3.269, 8.314, 11.453], [4.134, 3.252, 14.39], [10.401, 2.861, 23.752], [10.394, 8.677, 18.302], [0.032, 7.189, 19.738], [10.399, 9.552, 22.227], [5.149, 8.433, 21.939], [6.918, 4.517, 20.031], [5.176, 5.972, 19.68], [5.148, 5.711, 21.74], [5.15, 3.182, 21.93], [6.897, 2.862, 23.75], [3.52, 4.521, 19.966], [8.649, 8.437, 21.934], [3.333, 8.585, 18.417], [6.899, 4.3, 22.22], [10.402, 5.668, 23.692], [10.397, 0.418, 23.704], [6.691, 1.842, 19.443], [1.648, 8.432, 21.935], [10.33, 4.666, 20.146], [3.241, 7.016, 19.731], [1.648, 6.959, 23.324], [3.639, 9.62, 20.076], [5.038, 0.604, 19.67], [8.65, 3.187, 21.938], [5.764, 5.138, 17.846], [1.872, 2.716, 15.664], [0.563, 5.094, 16.156], [5.032, 9.6, 15.777], [5.157, 0.461, 21.743], [8.649, 5.714, 21.737], [3.396, 8.108, 23.754], [6.891, 9.823, 20.055], [9.901, 9.191, 16.274], [3.815, 0.77, 16.001], [3.122, 3.098, 18.532], [1.649, 1.713, 23.328], [8.762, 5.993, 19.595], [5.148, 6.961, 23.327], [1.624, 10.163, 14.801], [6.482, 8.241, 16.316], [10.401, 4.298, 22.221], [3.4, 5.665, 23.696], [1.654, 5.709, 21.738], [10.397, 8.109, 23.751], [3.399, 9.546, 22.226], [6.904, 8.517, 18.399], [6.898, 5.668, 23.695], [6.899, 8.11, 23.752], [8.65, 0.466, 21.743], [10.436, 3.372, 17.436], [1.651, 3.18, 21.934], [10.044, 9.901, 19.815], [3.4, 2.859, 23.751], [3.4, 4.298, 22.221], [8.648, 6.964, 23.322], [5.151, 1.714, 23.325], [3.402, 0.417, 23.695], [8.477, 0.734, 19.632], [1.645, 0.46, 21.746], [8.673, 7.562, 18.153], [6.932, 7.061, 19.883], [6.899, 9.552, 22.228], [7.067, 3.508, 18.295], [8.99, 2.343, 18.534], [8.17, -0.287, 17.852], [8.65, 1.714, 23.329], [5.078, 9.937, 17.957], [10.029, 1.627, 16.175], [6.904, 0.419, 23.703], [1.432, 1.978, 18.023], [8.74, 4.718, 17.95], [1.551, 5.849, 19.675], [1.39, 7.029, 14.966], [1.533, 4.418, 18.268], [1.708, 9.708, 17.757], [8.601, 0.265, 15.942], [6.926, 3.326, 15.928], [0.316, 8.759, 14.524], [1.67, 0.793, 16.379], [5.159, 6.475, 16.385], [5.101, 7.443, 18.272], [6.596, 0.652, 15.648], [3.312, 5.538, 16.353], [0.633, 5.599, 10.606], [4.93, 2.699, 17.64], [4.819, 2.2, 10.112], [1.549, 7.109, 17.7], [3.555, 1.829, 19.856], [9.164, 10.181, 13.966], [0.108, 5.458, 14.172], [8.91, 4.529, 14.685], [10.17, 6.033, 12.187], [5.187, 2.243, 15.726]]}, "run_times": ["melt and quench of 2 cells with the learned potential PET-MAD, 64 runs (165 atoms): 2,043 to 7,352 s each on 4 vCPUs (AMD EPYC, Intel Xeon).", "r²SCAN relaxation, 126 runs (165 atoms): 115 to 735 s each on 16 vCPUs (AMD EPYC, Intel Xeon).", "HSE06 single point, 3 runs (165 atoms): 440 to 572 s each on 16 vCPUs (AMD EPYC)."]}